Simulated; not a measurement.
{"formula": "YBiNi2O6", "space_group": "R3", "property": "effective masses", "method": {"name": "r²SCAN+U without spin–orbit coupling or phonons, as the bare bands' conductivity masses, averaged over each edge's carriers at 300 K", "program": "The DFT code and BoltzTraP2 26.3.1"}, "notes": ["A carrier's mass is the harmonic mean over directions.", "The distance to the next band is the least at one k-point, among the states within 0.1 eV of the edge.", "A density-of-states mass is that of one band with both spins which would hold as many carriers.", "Spin–orbit coupling on its heavy atoms can change the masses markedly.", "The moments are held in their order, which a real crystal may have lost at 300 K. Another order, even of nearly the same energy, can halve or double a heavy mass.", "These masses can depend strongly on the U, and with the same U two codes differed by a quarter in one of our tests. Real carriers in such a crystal may hop as small polarons, which are left out.", "Coordinates of k are in the reciprocal axes of the conventional cell.", "The remaining notes are on the crystal's structure and ground state.", "In our tests on oxides of divalent Mn or Ni, the gap in r²SCAN with a U was mostly too narrow, by up to 1.8 eV.", "r²SCAN+U can choose the wrong magnetic order, or give one to a crystal that really has none."], "caution": "Some of these results are doubtful; see the notes after them.", "values": {"electron_mass_mₑ": 0.55, "electron_masses_by_direction_mₑ": {"in the ab plane": 0.51, "along c": 0.63}, "electron_density_of_states_mass_mₑ": 0.48, "effective_density_of_conduction_states_at_300_K_per_cm3": 8.3e+18, "conduction_bottom_at": "Γ", "distance_to_the_next_conduction_band_of_its_spin_eV": 2.75, "distance_to_the_conduction_bottom_of_the_other_spin_eV": 0.01, "hole_mass_mₑ": 5.9, "hole_masses_by_direction_mₑ": {"in the ab plane": 6.8, "along c": 4.7}, "hole_density_of_states_mass_mₑ": 10, "effective_density_of_valence_states_at_300_K_per_cm3": 8.3e+20, "valence_top_at": "zone-boundary point k = (0.5, 0, 0.5)", "distance_to_the_next_valence_band_of_its_spin_eV": 0.1, "distance_to_the_valence_top_of_the_other_spin_eV": 0.06}, "structure": {"cell": {"a": 5.374, "c": 14.348}, "sites": [["Y", "3a", 0, 0, 0], ["Bi", "3a", 0, 0, 0.4895], ["Ni", "3a", 0, 0, 0.2853], ["Ni", "3a", 0, 0, 0.7881], ["O", "9b", 0.0151, 0.3148, 0.8824], ["O", "9b", 0.0247, 0.6285, 0.0532]], "relaxed_in": "r²SCAN+U (U = 2.4 eV on Ni)", "starting_structure": "a calculated one from the Alexandria database"}, "ground_state": {"method": "r²SCAN+U", "program": "dft", "energy_above_hull_meV_per_atom": 28, "magnetic_order": "ferrimagnetic"}, "notes_on_the_results": {"notes": ["The gap of these bands, 1.34 eV, is well under HSE06's, 2.25, but HSE06 can overstate the gaps of such compounds, so either may be the nearer.", "The remaining notes are on the crystal's structure and ground state.", "Its opposed Ni moments are equal, as in an antiferromagnet, and it counts as ferrimagnetic only because no symmetry relates their sites."], "on_the_method": {"known_error": "We have no test on magnets or on bands as narrow as its holes', whose masses depend strongly on the functional and the U, and whose real carriers often hop as small polarons."}}, "run_times": {"this_property": ["r²SCAN+U single point with band energies, 5 runs (10 atoms, 7×7×7 k-mesh, spin-polarised): from 16 s (bands at 79 k-points) to 28 s (bands at 320 k-points) on 16 vCPUs (AMD EPYC), summing to 1.9 min.", "BoltzTraP2, band interpolation and Boltzmann transport (10 atoms, 6 bands, 420 irreducible k-points): 10 s on 4 vCPUs (AMD EPYC).", "Together these used 31 vCPU-minutes."]}}